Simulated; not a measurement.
{"formula": "MgNi3C", "space_group": "Pm-3m", "property": "sound speeds, the Debye temperature, and rough estimates of the thermal conductivity", "method": {"name": "Christoffel's equation for sound, starting from the crystal as relaxed in revPBE", "program": "dft", "run_in": "revPBE", "by_quantity": ["Debye temperature, longitudinal speed of sound, transverse speed of sound: revPBE, from the elastic constants"], "in_general": "The elastic constants, from strained cells in the ground state's own method, give the speeds and the Debye temperature. Cahill's model gives the conductivity of a glass, and Slack's formula a rough one for the crystal, with no scattering calculated and the anharmonicity guessed from Poisson's ratio. In our test on 51 measured crystals, with r²SCAN's elastic constants, Slack's was typically off by a factor of 2.6, either way. The ground state's own program gives the stresses. Our own scripts fit the elastic constants to them, and apply the published formulas."}, "values": {"longitudinal_sound_speed_of_a_polycrystal_in_km/s": 6.18, "shear_sound_speed_of_a_polycrystal_in_km/s": 2.93, "Debye_mean_of_the_sound_speeds_in_km/s": 3.22, "highest_sound_speed_in_any_direction_in_km/s": 6.91, "lowest_sound_speed_in_any_direction_in_km/s": 2.36, "acoustic_impedance_of_a_polycrystal_in_MRayl": 38.4, "Debye_temperature_from_the_elastic_constants_in_K": 427, "least_lattice_thermal_conductivity_at_300_K_by_Cahill's_model_in_W/(m_K)": 1.12, "lattice_thermal_conductivity_at_300_K_by_Slack's_formula_in_W/(m_K)": null}, "structure": {"cell": {"a": 3.843}, "sites": [["Mg", "1a", 0, 0, 0], ["Ni", "3c", 0, 0.5, 0.5], ["C", "1b", 0.5, 0.5, 0.5]], "relaxed_in": "revPBE", "starting_structure": "a calculated one from the Materials Project"}, "notes_on_the_results": {"notes": ["Sound, from the elastic constants by the DFT code's revPBE: in a polycrystal 6.18 km/s lengthwise and 2.93 in shear, from a bulk modulus of 166 GPa, a shear modulus of 53.5 GPa and a density of 6.22 g/cm³. Its acoustic impedance is 38.4 MRayl.", "The three waves' speeds in km/s are 6.91, 2.36 and 2.36 along a. Over all directions they range from 2.36 to 6.91.", "Debye temperature: 427 K, from a mean speed of 3.22 km/s, which is over the single crystal's directions and weights the slowest waves most.", "Cahill's model gives 1.12 W/(m K) at 300 K for the conductivity that its lattice would have as a glass, which is roughly the least that it could have.", "In revPBE it is a metal, whose electrons carry and scatter heat, so Slack's estimate is left out."]}, "run_times": {"this_calculation": ["revPBE relaxation in a fixed cell for the elastic constants, 2 runs (5 atoms, 18×18×18 k-mesh, 1 step): 7 to 8 s each on 16 vCPUs (AMD EPYC)."]}}